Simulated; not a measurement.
{"material": "amorphous Si₇₀Y₂₄Al₆ oxynitride with 50% N", "nominal_atomic_percent": {"Al": 2.42, "N": 29.84, "O": 29.84, "Si": 28.23, "Y": 9.68}, "how_its_cells_were_made": "The learned potential PET-MAD-S 1.6 cooled 6 melts of about 102 atoms (starting temperature 3800 to 4100 K) at 83 to 90 K/ps, with its pressure corrected to DFT's, to 45% of their starting temperature, and then to 300 K in a few ps. VASP, in r²SCAN+rVV10 without spin, then relaxed each glass's atoms and volume at 0 K. Springs kept the hot anions from pairing. So fast a quench leaves more disorder than a real glass has, and the composition may really crystallise or unmix.", "cells": 6, "density": {"method": "The volume that VASP's r²SCAN+rVV10 gave after the learned potential's quench.", "known_error": "It was 4% from the measured density (root mean square) in 45 oxide glasses and dense films.", "g_per_cm3": 3.47}, "thermal_conductivity": {"method": "Calculated by the harmonic theory of Allen and Feldman, in r²SCAN+rVV10 without spin, by our plane-wave PAW DFT code. That relaxed each cell's atoms again at its volume, to 0.003 eV/Å, and found its force constants by perturbation theory, at 500 eV and Γ. They were interpolated to 4×4×4 wavevectors, with the long-ranged forces of the Born charges. A mode's diffusivity sums its couplings to the others by the heat flux, and we gave that sum's delta function a Gaussian's standard deviation of 1.4 to 1.6 meV, which is four spacings of the lower half of the modes. The modes have Bose–Einstein statistics, and the structure is frozen at every temperature. Anharmonicity, the long free paths of sound waves, any electrons' heat and a film's interfaces are left out.", "known_error": "It usually reads low, and it failed its check on films. For about 55 bulk oxide glasses at room temperature, it gave a median 0.8 of the measured value, and 0.65 to 1.1 for eight in ten. About a quarter of those were measured as diffusivities, which we multiplied by our own heat capacities. For 19 oxide and nitride films the median was 0.8 too, but that range was 0.5 to 1.6, and it predicted the changes between one laboratory's films no better than assuming none. In–Zn and In–Ga–Zn oxides read 0.45 to 0.75, and no oxide of Hf or Zr could be checked. Other temperatures are nearly unchecked, and the cold values can be much lower still, as Si₃N₄'s was at 100 K.", "numerical_tests": "In tests on three to fourteen oxide cells each, other k-points, a higher cutoff or HSE06 moved the value at 300 K by under 2%. Twice the atoms moved Al₂O₃'s by 2%, and SiO₂'s by −1 ± 8%. VASP's force constants, with our own sum, agreed within 3% in two cells.", "at_300_k_w_per_m_k": 0.931, "its_standard_error_over_the_cells": 0.01, "by_cell_at_300_k_w_per_m_k": {"1": 0.927, "2": 0.967, "3": 0.974, "4": 0.902, "5": 0.908, "6": 0.906}, "thermal_diffusivity_at_300_k_mm2_per_s": 0.454, "by_temperature_w_per_m_k": {"100 K": 0.413, "150 K": 0.606, "200 K": 0.748, "250 K": 0.852, "300 K": 0.931, "400 K": 1.04, "500 K": 1.1, "600 K": 1.14}}, "minimum_thermal_conductivity": {"method": "Cahill and Pohl's formula, for comparison, with the speeds of sound from Voigt's averages of VASP's r²SCAN+rVV10 elastic constants. For those a learned potential proposed how the ions follow a strain.", "known_error": "For about 75 oxides and nitrides, the value at 300 K was a median 1.0 times the measured one, and 0.7 to 1.6 for eight in ten. Such cells' Young's moduli average about a fifth under the measured ones, so the speeds are probably a tenth low.", "longitudinal_and_transverse_speeds_km_per_s": [7.21, 3.98], "at_300_k_w_per_m_k": 1.3, "at_high_temperature_w_per_m_k": 1.6}, "thermodynamics": {"method": "Our harmonic sums over the same r²SCAN+rVV10 modes of our DFT code, at constant volume.", "known_error": "They weren't checked against measurements. They leave out anharmonicity, expansion, the glass transition and the configurational entropy.", "heat_capacity_j_per_g_k": {"100 K": 0.197, "150 K": 0.321, "200 K": 0.428, "250 K": 0.517, "300 K": 0.591, "400 K": 0.699, "500 K": 0.769, "600 K": 0.816}, "vibrational_entropy_at_300_k_j_per_k_and_mole_of_atoms": 13.9, "zero_point_energy_mev_per_atom": 97.1}, "vibrations": {"method": "Our sums over the same harmonic r²SCAN+rVV10 modes and Allen–Feldman diffusivities of our DFT code, with the cells pooled. A participation ratio is 1 where all atoms share a mode's energy equally.", "known_error": "They weren't checked against measurements. In four cells of various glasses, VASP's wavenumbers agreed within about 5 cm⁻¹ (root mean square). So small a cell describes the lowest band poorly, and overstates a localised mode's participation ratio.", "columns": ["per cent of the modes", "their mean diffusivity in mm²/s", "per cent of the conductivity at 300 K", "their mean participation ratio at Γ", "per cent of the infrared intensity at Γ, by the Born charges of every cell"], "by_wavenumber_per_cm": {"0 to 100": [4.3, 0.894, 13.4, 0.16, 0.5], "100 to 200": [12.6, 0.588, 25.2, 0.29, 2.6], "200 to 300": [12.9, 0.512, 20.9, 0.45, 3.6], "300 to 400": [13.0, 0.441, 16.2, 0.45, 5.0], "400 to 500": [11.9, 0.379, 11.1, 0.44, 8.6], "500 to 600": [8.3, 0.308, 5.3, 0.36, 6.9], "600 to 700": [6.9, 0.235, 2.7, 0.29, 6.3], "700 to 800": [6.8, 0.181, 1.6, 0.23, 11.1], "800 to 900": [7.4, 0.198, 1.5, 0.2, 19.2], "900 to 1000": [6.6, 0.21, 1.1, 0.17, 17.3], "1000 to 1100": [5.6, 0.202, 0.7, 0.13, 11.9], "1100 to 1200": [3.0, 0.181, 0.2, 0.08, 5.5], "1200 to 1300": [0.7, 0.056, 0.0, 0.03, 1.4], "1300 to 1400": [0.1, 0.023, 0.0, 0.02, 0.2]}}, "dielectric_response": {"method": "Perturbation theory in r²SCAN+rVV10 by our DFT code, on a shifted 2×2×2 mesh, with the ions' part from the harmonic modes at Γ. One soft mode can dominate that part in a cell, so these are medians over every cell.", "known_error": "These weren't themselves checked against measurements. In 356 oxide cells both constants were a median 2% above those of a method in VASP, whose static constant erred by about 25% against measured oxides. That one was 1.6 to 1.8 times too high for five of nine films with much La or Zr, and only 0.4 to 0.6 of the four highest measured constants, those of Nb₂O₅, SrTa₂O₆, LaLuO₃ and a bismuth borate.", "electronic_dielectric_constant": 3.61, "static_dielectric_constant": 10.2, "mean_born_charges_e": {"Al": 2.79, "N": -2.37, "O": -2.04, "Si": 3.17, "Y": 3.7}}, "run_times": ["r²SCAN+rVV10 relaxation, perturbation theory with a field and Allen–Feldman sums in our DFT code, 6 runs (97 to 104 atoms): 362 to 485 s each on 16 vCPUs (AMD EPYC)."]}